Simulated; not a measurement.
{"material": "amorphous SiO₂/largely crystalline HfO₂ with an oxide layer of 75% Ta and 25% Sr", "family": "dipole layers between amorphous silica and largely crystalline hafnia", "design": {"dopant": "Ta", "codopant": "Sr", "share": 25}, "added_cations_1e14_per_cm2": {"Sr": 1.81, "Ta": 5.44}, "method": "Learned potentials made this structure. NEP89 quenched the two films, and PET-MAD relaxed them, and then, with every mass set to 25 u, melted the middle of the stack at 5000 K, held it at 3200 K for 4.5 ps, cooled it to 1400 K in 9 ps and then to 100 K, and relaxed it. r²SCAN at 500 eV (PAW, Γ point, dipole correction) then relaxed it for up to 12 steps, towards 0.12 eV/Å. Atoms tagged 0 stayed where the potentials put them, and those tagged 2 moved as one body. The undoped stacks' and crystalline oxides' values were calculated beforehand in the DFT code, with the same PAW files. A threshold shift is the vacuum step of a blank, which is the same stack with a layer of HfO₂, less this stack's.", "check_against_measurements": "This method missed its check: for six elements, differences between mean shifts were 0.32 V off, where 0.25 was allowed and predicting no change gives 0.44. That supports a large change's direction, and not its size. The other quantities are unchecked. Measured with Sr alone, in other stacks: the most negative of five caps of unknown dose (Kirsch et al., Applied Physics Letters, 2008), whose shifts were 0.25 to 0.6 V in size (Sivasubramani et al., VLSI Symposium 2007).", "limits": "There is no silicon channel, gate metal or fixed charge, and the layer was put at the interface by hand. The potentials have no explicit long-range electrostatics. PET-MAD's energies favour large dipoles more than r²SCAN's do, so it probably exaggerates differences between layers. The slab's free faces can set its gap. The melt's height is fixed by an assumed volume for each oxide, which the added thickness mostly repeats.", "note": "This is one small glass. Its step scatters from glass to glass by 0.6 to 1.2 V, depending on the layer, so only the mean of many is a prediction. A state's shares are as the DFT code divides it among the atoms, and another division would give other shares.", "zero_of_the_shifts": "The blank only adds HfO₂ to HfO₂, which should shift nothing, yet its vacuum step lies 0.26 ± 0.05 V from that of the stack with no layer, for an unknown cause. So the zero of these shifts is unsure by about that much, and those from the blank were mostly more negative than the measured ones.", "threshold_shift_of_all_cells_V": {"mean": -0.465, "standard_error": 0.065, "cells": 127, "mean_from_the_stack_with_no_layer": -0.205}, "r2SCAN": {"vacuum_step_hafnia_less_silica_eV": -1.909, "slab_gap_eV": 3.748, "highest_filled_state_shares": {"O": 0.93, "Si": 0.04, "Hf": 0.0, "Ta": 0.0, "Sr": 0.03}, "lowest_empty_state_shares": {"O": 0.36, "Si": 0.0, "Hf": 0.07, "Ta": 0.56, "Sr": 0.0}, "threshold_shift_V": 0.384, "largest_force_left_eV_per_angstrom": 0.106, "dopants": {"Sr": {"effective_coordination_number": 4.89, "oxygen_bond_angstrom": 2.58, "share_of_its_oxygens_on_Si": 0.67, "share_of_its_oxygens_on_Hf": 0.0}, "Ta": {"effective_coordination_number": 4.92, "oxygen_bond_angstrom": 1.946, "share_of_its_oxygens_on_Si": 0.25, "share_of_its_oxygens_on_Hf": 0.5}}, "Si_O_Si_bridges": 45, "oxygens_on_one_Si": 7, "O_O_bonds": 0}, "structure_from_the_learned_potentials": {"cell_angstrom": [10.5, 10.5, 30.0], "elements": "O Si Si O O O Si O O O O Si O Si Si O Si Si O O O Si Si O O O O O O O O O Si O O O Si Si O O O Si O O O O Si O Si O Si O O O O Si O O Si Si O O Si Si O O Si O Si O O O Hf O O Hf O O Hf O O O Hf Hf Hf O O Hf O O Hf O O Hf O O O Hf O O O O O O Hf Hf O O O O O O O O O O O Hf Hf O O O O O O Hf Hf O O Hf O O Hf Hf Hf O O O O Hf O Hf Hf Hf O Ta O O O Ta Ta O Sr O Ta Sr O O O O O O O O Ta Ta O O O", "tags": "1101111001111010111110111011011110010100000000110000011001111100100100001221221122211221221112221111111221112112122212211121221222112222211112211111111111111111111111111", "positions_angstrom": [[1.661, 2.522, 9.537], [1.888, 8.716, 9.699], [0.545, 3.571, 9.025], [0.428, 1.845, 11.553], [10.374, 4.395, 10.253], [8.227, 2.35, 11.78], [5.367, 2.872, 13.937], [4.433, 6.752, 5.438], [5.133, 9.379, 5.934], [7.206, 9.461, 9.671], [4.861, 5.498, 9.696], [9.51, 5.526, 11.032], [9.528, 0.901, 13.445], [8.955, 9.348, 7.075], [5.844, 10.196, 13.715], [5.259, 4.156, 5.494], [0.494, 7.821, 12.301], [8.52, 8.986, 14.005], [1.818, 7.759, 13.135], [5.214, 0.559, 10.676], [8.374, 4.892, 12.065], [8.358, 6.497, 8.328], [3.951, 10.349, 11.402], [6.03, 3.62, 12.63], [3.825, 3.263, 14.233], [4.256, 7.725, 7.875], [8.852, 6.475, 9.886], [10.362, 6.278, 12.178], [6.817, 6.023, 8.252], [5.654, 1.292, 13.782], [9.769, 8.636, 13.045], [7.302, 9.734, 13.176], [6.211, 0.271, 9.477], [9.848, 2.943, 8.051], [9.446, 10.3, 8.289], [2.896, 1.06, 11.585], [4.066, 5.213, 5.872], [1.608, 1.27, 10.58], [5.896, 3.523, 7.904], [5.955, 1.586, 5.979], [10.474, 4.151, 5.761], [6.244, 3.152, 6.358], [1.408, 8.662, 8.112], [2.59, 8.597, 5.871], [10.284, 9.016, 6.149], [8.441, 7.936, 7.648], [7.342, 3.682, 11.676], [9.253, 0.054, 10.959], [6.064, 0.06, 6.592], [7.864, 3.404, 6.172], [1.165, 8.214, 6.578], [2.559, 4.74, 5.424], [1.379, 4.453, 7.928], [7.489, 1.297, 9.361], [1.483, 10.412, 9.768], [1.242, 4.994, 6.376], [0.971, 6.608, 6.407], [2.675, 6.91, 9.617], [9.46, 1.325, 11.919], [8.499, 10.499, 9.565], [4.601, 9.686, 12.764], [6.94, 4.032, 10.163], [9.262, 3.897, 6.836], [3.867, 6.323, 8.665], [3.364, 9.06, 10.594], [5.434, 0.229, 8.092], [4.122, 8.143, 6.277], [0.716, 8.24, 10.75], [6.134, 4.733, 8.966], [9.126, 5.378, 7.478], [7.634, 10.082, 6.435], [3.843, 5.244, 7.471], [3.681, 2.184, 18.478], [5.591, 7.633, 22.759], [5.59, 10.356, 22.565], [0.295, 2.05, 18.864], [9.09, 7.632, 22.757], [7.342, 5.146, 24.52], [0.426, 7.604, 19.061], [9.081, 3.261, 18.779], [9.093, 10.356, 22.566], [0.34, 2.706, 24.57], [9.09, 3.853, 24.147], [9.168, 4.784, 20.295], [7.409, 2.132, 19.134], [3.839, 5.147, 24.52], [9.088, 2.382, 22.757], [3.848, 7.632, 19.009], [3.84, 7.955, 24.572], [7.34, 2.705, 24.576], [9.105, 10.036, 20.599], [2.114, 1.031, 19.034], [9.074, 6.234, 18.935], [9.092, 9.102, 24.149], [0.341, 7.954, 24.572], [0.341, 10.397, 24.523], [0.27, 1.009, 20.838], [2.153, 5.012, 20.416], [7.33, 3.675, 20.579], [3.871, 8.903, 20.626], [7.308, 6.196, 20.86], [7.276, 8.933, 20.758], [0.37, 6.191, 20.842], [0.339, 5.147, 24.52], [2.091, 3.852, 24.147], [7.338, 7.541, 19.266], [3.903, 6.208, 20.845], [3.814, 0.934, 20.981], [7.34, 10.395, 24.523], [7.394, 8.494, 17.17], [5.476, 1.2, 19.05], [9.092, 5.106, 22.563], [6.246, 3.362, 15.227], [2.091, 10.355, 22.566], [5.591, 5.107, 22.564], [5.591, 2.382, 22.76], [7.362, 0.992, 20.874], [5.591, 3.853, 24.147], [7.34, 6.518, 23.047], [2.138, 6.281, 18.855], [6.175, 3.719, 18.396], [4.695, 8.228, 16.931], [2.091, 2.381, 22.758], [9.072, 0.677, 18.936], [3.84, 2.706, 24.573], [3.84, 1.266, 23.048], [5.638, 4.88, 20.331], [7.341, 7.954, 24.574], [2.09, 5.106, 22.564], [2.091, 9.102, 24.148], [0.621, 3.708, 20.107], [3.792, 3.756, 19.879], [0.34, 6.517, 23.046], [5.591, 9.103, 24.149], [0.339, 1.266, 23.047], [2.09, 7.633, 22.756], [3.84, 10.396, 24.524], [9.308, 3.102, 15.29], [0.398, 8.928, 20.632], [2.151, 10.114, 20.465], [2.153, 8.777, 18.817], [7.34, 1.267, 23.049], [3.84, 6.518, 23.046], [5.506, 10.263, 20.554], [8.979, 9.965, 15.296], [2.414, 3.364, 15.666], [7.229, 0.605, 17.284], [10.407, 8.452, 17.168], [7.969, 7.629, 14.68], [5.582, 10.087, 17.177], [5.822, 4.499, 16.658], [5.609, 9.065, 18.902], [3.793, 7.062, 12.209], [4.13, 0.692, 17.0], [10.084, 1.508, 15.15], [9.468, 5.55, 14.762], [5.621, 6.338, 18.88], [9.029, 8.714, 19.053], [1.385, 1.933, 14.874], [5.822, 9.591, 15.238], [4.72, 5.872, 16.133], [1.448, 4.793, 15.28], [10.265, 0.865, 16.959], [4.033, 3.476, 16.905], [6.062, 7.362, 15.656], [9.027, 9.716, 17.273], [5.426, 7.186, 13.997], [1.711, 2.894, 17.494], [7.208, 5.772, 16.292]]}, "structure_after_r2SCAN": {"cell_angstrom": [10.5, 10.5, 30.0], "elements": "O Si Si O O O Si O O O O Si O Si Si O Si Si O O O Si Si O O O O O O O O O Si O O O Si Si O O O Si O O O O Si O Si O Si O O O O Si O O Si Si O O Si Si O O Si O Si O O O Hf O O Hf O O Hf O O O Hf Hf Hf O O Hf O O Hf O O Hf O O O Hf O O O O O O Hf Hf O O O O O O O O O O O Hf Hf O O O O O O Hf Hf O O Hf O O Hf Hf Hf O O O O Hf O Hf Hf Hf O Ta O O O Ta Ta O Sr O Ta Sr O O O O O O O O Ta Ta O O O", "tags": "1101111001111010111110111011011110010100000000110000011001111100100100001221221122211221221112221111111221112112122212211121221222112222211112211111111111111111111111111", "positions_angstrom": [[1.663, 2.522, 9.551], [1.908, 8.731, 9.684], [0.545, 3.571, 9.025], [0.481, 1.815, 11.592], [10.381, 4.383, 10.258], [8.299, 2.35, 11.741], [5.507, 2.74, 13.903], [4.433, 6.752, 5.438], [5.133, 9.379, 5.934], [7.211, 9.464, 9.676], [4.865, 5.502, 9.699], [9.526, 5.527, 11.02], [9.522, 0.881, 13.451], [8.955, 9.348, 7.075], [5.962, 10.072, 13.643], [5.259, 4.156, 5.494], [0.607, 7.759, 12.264], [8.63, 8.871, 13.932], [1.95, 7.643, 13.057], [5.242, 0.567, 10.676], [8.399, 4.886, 12.051], [8.358, 6.497, 8.328], [3.995, 10.319, 11.387], [6.095, 3.548, 12.607], [3.963, 3.1, 14.204], [4.256, 7.725, 7.875], [8.861, 6.482, 9.886], [10.413, 6.246, 12.158], [6.817, 6.023, 8.252], [5.812, 1.168, 13.724], [9.924, 8.611, 13.022], [7.415, 9.61, 13.092], [6.226, 0.277, 9.466], [9.848, 2.943, 8.051], [9.446, 10.3, 8.289], [2.931, 1.019, 11.6], [4.066, 5.213, 5.872], [1.647, 1.264, 10.59], [5.896, 3.523, 7.904], [5.955, 1.586, 5.979], [10.474, 4.151, 5.761], [6.244, 3.152, 6.358], [1.408, 8.662, 8.112], [2.59, 8.597, 5.871], [10.284, 9.016, 6.149], [8.441, 7.936, 7.648], [7.394, 3.664, 11.646], [9.284, 0.042, 10.952], [6.064, 0.06, 6.592], [7.864, 3.404, 6.172], [1.165, 8.214, 6.578], [2.559, 4.74, 5.424], [1.379, 4.453, 7.928], [7.506, 1.297, 9.358], [1.504, 10.416, 9.769], [1.242, 4.994, 6.376], [0.971, 6.608, 6.407], [2.683, 6.898, 9.616], [9.504, 1.304, 11.921], [8.51, 10.496, 9.57], [4.688, 9.601, 12.712], [6.959, 4.037, 10.15], [9.262, 3.897, 6.836], [3.867, 6.323, 8.665], [3.403, 9.058, 10.548], [5.434, 0.229, 8.092], [4.122, 8.143, 6.277], [0.749, 8.23, 10.726], [6.134, 4.733, 8.966], [9.126, 5.378, 7.478], [7.634, 10.082, 6.435], [3.843, 5.244, 7.471], [3.905, 1.945, 18.37], [5.848, 7.297, 22.673], [5.847, 10.02, 22.48], [0.542, 1.773, 18.801], [9.348, 7.296, 22.672], [7.6, 4.811, 24.435], [0.681, 7.328, 18.943], [9.325, 2.977, 18.73], [9.35, 10.02, 22.48], [0.597, 2.37, 24.485], [9.348, 3.518, 24.062], [9.418, 4.504, 20.204], [7.639, 1.866, 19.067], [4.097, 4.811, 24.435], [9.346, 2.046, 22.672], [4.086, 7.382, 18.827], [4.097, 7.619, 24.487], [7.597, 2.369, 24.49], [9.352, 9.734, 20.508], [2.369, 0.764, 18.965], [9.32, 5.942, 18.826], [9.349, 8.767, 24.063], [0.598, 7.619, 24.486], [0.599, 10.062, 24.437], [0.512, 0.699, 20.752], [2.413, 4.739, 20.333], [7.564, 3.38, 20.516], [4.122, 8.598, 20.48], [7.564, 5.902, 20.751], [7.517, 8.628, 20.659], [0.617, 5.902, 20.75], [0.597, 4.812, 24.435], [2.348, 3.517, 24.061], [7.588, 7.262, 19.162], [4.164, 5.895, 20.78], [4.06, 0.611, 20.913], [7.598, 10.06, 24.437], [7.622, 8.3, 17.08], [5.706, 0.95, 18.989], [9.35, 4.771, 22.477], [6.407, 3.201, 15.186], [2.349, 10.02, 22.48], [5.848, 4.771, 22.479], [5.848, 2.046, 22.674], [7.617, 0.688, 20.792], [5.848, 3.518, 24.062], [7.597, 6.182, 22.961], [2.403, 6.015, 18.764], [6.412, 3.474, 18.327], [4.894, 8.031, 16.85], [2.348, 2.045, 22.672], [9.295, 0.382, 18.851], [4.098, 2.37, 24.488], [4.098, 0.931, 22.963], [5.875, 4.6, 20.243], [7.598, 7.619, 24.489], [2.347, 4.771, 22.478], [2.348, 8.767, 24.062], [0.878, 3.429, 20.03], [4.037, 3.479, 19.802], [0.597, 6.181, 22.96], [5.849, 8.767, 24.063], [0.596, 0.931, 22.962], [2.348, 7.297, 22.67], [4.098, 10.061, 24.438], [9.486, 2.986, 15.392], [0.655, 8.628, 20.524], [2.407, 9.815, 20.365], [2.385, 8.519, 18.681], [7.597, 0.931, 22.963], [4.097, 6.182, 22.961], [5.753, 9.98, 20.462], [9.118, 9.802, 15.244], [2.578, 3.206, 15.628], [7.455, 0.419, 17.196], [10.624, 8.194, 17.047], [8.077, 7.49, 14.561], [5.829, 9.901, 17.109], [6.019, 4.335, 16.628], [5.872, 8.829, 18.795], [3.908, 6.979, 12.055], [4.373, 0.506, 16.904], [10.216, 1.386, 15.138], [9.652, 5.43, 14.782], [5.856, 6.063, 18.765], [9.282, 8.416, 18.968], [1.505, 1.818, 14.803], [5.969, 9.417, 15.154], [4.897, 5.69, 16.078], [1.614, 4.655, 15.335], [10.501, 0.631, 16.891], [4.224, 3.311, 16.86], [6.193, 7.172, 15.514], [9.259, 9.465, 17.19], [5.522, 7.008, 13.882], [1.934, 2.638, 17.449], [7.383, 5.603, 16.167]]}, "run_times": ["melt and quench of 2 cells with the learned potential PET-MAD, 64 runs (169 atoms): 2,132 to 3,980 s each on 4 vCPUs (AMD EPYC, Intel Xeon).", "r²SCAN relaxation, 128 runs (169 atoms): 130 to 752 s each on 16 vCPUs (AMD EPYC, Intel Xeon).", "HSE06 single point, 4 runs (169 atoms): 419 to 652 s each on 16 vCPUs (AMD EPYC)."]}